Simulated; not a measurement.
{"formula": "ScAl7N8", "space_group": "Cm", "property": "a dopant's or impurity's charge states, levels and formation energy", "of": {"defect": "interstitial Zn"}, "series": ["Guests between the atoms in ScAl7N8 (Cm)", "Zn between the atoms in different crystals"], "results": {"r²SCAN": {"method": {"name": "r²SCAN supercell at one k-point, searched from several starting structures in PBEsol, corrected for its size, and set against HSE06's band edges, with the energies of the states that are stable or nearly so from a larger supercell of 128 atoms", "program": "VASP 6.6.1 for the supercells and the alignment of the band edges, and our DFT code for the host's permittivities, gap in HSE06 and competing phases, with our own scripts for the search, the relaxations and the size correction", "known_error": "As it's run here, against 10 measured levels of interstitials (all in Si or Ge), this method was 0.08 eV off on average, or 7% of the gap (18% at worst), where guessing mid-gap is 27% off. Any that it didn't find in the gap (2) count as at its edge. That passed our mark. The tests of the method as it's run here weren't blind: the calculation, and our rules for which values count, were refined after results on those cases had been seen, though nothing was fitted to them. Formation energies were checked only for 8 interstitial 3d metals in Si, and were 0.43 eV (16%) from measured ones on average, and mostly too low.", "formation_energies": "They are VASP's, all lowered by 0.03 eV, which is our DFT code's difference from it on single points at a charge of +2, each with its own elements. That is because VASP's PAW files here are lighter."}, "values": {"host_band_gap_in_HSE06_eV": 5.35, "stable_charges": [2, 0, -1, -2], "transition_levels": [{"charges": "+2/0", "above_valence_band_eV": 3.75, "below_conduction_band_eV": 1.6}, {"charges": "0/-1", "above_valence_band_eV": 5.19, "below_conduction_band_eV": 0.15}, {"charges": "-1/-2", "above_valence_band_eV": 5.26, "below_conduction_band_eV": 0.09}], "formation_energy_with_fermi_level_at_valence_band_top_eV": {"+2": -0.97, "+1": 2.93, "0": 6.51, "-1": 11.71, "-2": 16.97, "-3": 22.77, "-4": 28.45}, "formation_energy_with_fermi_level_in_mid_gap_eV": 4.37, "growth_for_these_energies": {"favours_the_defect": "most", "chemical_potentials_from_elements_at_0_K_eV": {"Zn": 0.0}, "in_equilibrium_with": ["elemental Zn"]}, "unpaired_electrons": {"+2": 0, "0": 0, "-1": 1, "-2": 0}, "capture_of_a_carrier": {"charge_before": 0, "captures": "hole", "zero_phonon_line_eV": 3.58, "relaxation_energy_eV": 0.89, "mean_phonon_energy_meV": 69, "huang_rhys_factor": 13.0, "classical_barrier_to_nonradiative_capture_eV": 2.02, "emission_peak_if_radiative_eV": 2.69, "emission_width_at_300_K_eV": 0.63}}, "bader_charges": {"method": "Bader's partition of r²SCAN's density in our DFT code, on VASP's structures and spins, in units of e. They are usually much smaller than formal charges.", "by_the_cell's_charge": {"+2": {"guest": 0.96, "nearest_neighbours": [{"element": "N", "count": 5, "mean_charge": -2.31, "in_the_perfect_crystal": -2.43}]}, "0": {"guest": -0.21, "nearest_neighbours": [{"element": "Al", "count": 1, "mean_charge": 2.47, "in_the_perfect_crystal": 2.49}, {"element": "N", "count": 1, "mean_charge": -2.21, "in_the_perfect_crystal": -2.49}]}, "−1": {"guest": -0.64, "nearest_neighbours": [{"element": "Al", "count": 1, "mean_charge": 2.46, "in_the_perfect_crystal": 2.49}, {"element": "N", "count": 1, "mean_charge": -2.25, "in_the_perfect_crystal": -2.49}]}, "−2": {"guest": -1.09, "nearest_neighbours": [{"element": "Al", "count": 1, "mean_charge": 2.44, "in_the_perfect_crystal": 2.49}, {"element": "N", "count": 1, "mean_charge": -2.28, "in_the_perfect_crystal": -2.49}]}}}, "second_code": {"method": "Our DFT code repeated the stable states in r²SCAN as single points on VASP's structures and spins, with its own PAW files and its own energies of the elements. It then searched each for a lower electronic state, with the spin free and the atoms held. The structures, the band edges, any change in a larger supercell and any hydrogen-like estimate are taken from the first calculation, so those aren't checked.", "levels_above_valence_band": {"(+2/0)": {"VASP_eV": 3.75, "dft_eV": 3.75, "difference_as_percent_of_the_gap": 0.1}, "(0/−1)": {"VASP_eV": 5.19, "dft_eV": 5.18, "difference_as_percent_of_the_gap": -0.3}, "(−1/−2)": {"VASP_eV": 5.26, "dft_eV": 5.25, "difference_as_percent_of_the_gap": -0.1}}, "formation_energy_from_the_elements_in_mid_gap": {"VASP_eV": 4.4, "dft_eV": 4.37, "difference_as_percent": -0.6}, "search_by_charge": {"+2": "It found no state more than 0.05 eV lower.", "0": "It found no state more than 0.05 eV lower.", "−1": "It found no state more than 0.05 eV lower.", "−2": "It found no state more than 0.05 eV lower."}}, "g0w0": {"method": "Our DFT code ran G₀W₀ from r²SCAN, without spin–orbit coupling, on the host's own cell, with a k-mesh of 3×3×3, and on the defect's closed shells, with the supercell's 64 sites and one k-point. A closed shell's quasiparticle gives the level with the atoms held, and our own code corrects that for the cell's size, taking its charge as a point. VASP's energy of the relaxation that follows is added where an electron leaves, and subtracted where one arrives. A level that takes several electrons at once is the mean of its steps. These levels weren't converged in the cell's size or checked against measurements, and a d or f level can depend strongly on the functional from which G₀W₀ starts.", "host's_gap_eV": 5.98, "levels": {"(+2/0)": {"r²SCAN's_level_as_percent_of_HSE06's_gap": 70, "G₀W₀'s_level_above_its_valence_band_eV": 4.0, "as_percent_of_its_gap": 67, "steps": [{"from_charge": 2, "to_charge": 1, "G₀W₀'s_level_with_the_atoms_held_eV": 5.18, "r²SCAN's_relaxation_energy_eV": 1.08, "change_in_a_larger_supercell_eV": 0.15}, {"from_charge": 0, "to_charge": 1, "G₀W₀'s_level_with_the_atoms_held_eV": 2.73, "r²SCAN's_relaxation_energy_eV": 0.89, "change_in_a_larger_supercell_eV": 0.12}]}, "(0/−1)": {"r²SCAN's_level_as_percent_of_HSE06's_gap": 97, "G₀W₀'s_level_above_its_valence_band_eV": 5.56, "as_percent_of_its_gap": 93, "steps": [{"from_charge": 0, "to_charge": -1, "G₀W₀'s_level_with_the_atoms_held_eV": 6.25, "change_in_a_larger_supercell_eV": 0.29}]}, "(−1/−2)": {"r²SCAN's_level_as_percent_of_HSE06's_gap": 98, "G₀W₀'s_level_above_its_valence_band_eV": 5.55, "as_percent_of_its_gap": 93, "steps": [{"from_charge": -2, "to_charge": -1, "G₀W₀'s_level_with_the_atoms_held_eV": 4.88, "r²SCAN's_relaxation_energy_eV": 0.57, "change_in_a_larger_supercell_eV": 0.11}]}}}}, "HSE06": {"method": {"name": "HSE06 supercell at one k-point, with the atoms relaxed from where r²SCAN left them after a search in PBEsol, and corrected for its size, with r²SCAN's changes of energy in a larger supercell of 128 atoms", "program": "Our DFT code, after the semilocal runs in VASP 6.6.1, with our own scripts for the search, the relaxations and the size correction", "known_error": "As it's run here, against 9 measured levels of interstitials (all in Si or Ge), this method was 0.13 eV off on average, or 12% of the gap (28% at worst), where guessing mid-gap is 26% off. Any that it didn't find in the gap (2) count as at its edge. That missed our pass mark, since it lacked over a fifth of the levels. It gave no value for 1 more. The tests of the method as it's run here weren't blind: the calculation, and our rules for which values count, were refined after results on those cases had been seen, though nothing was fitted to them."}, "values": {"host_band_gap_eV": 5.35, "stable_charges": [2, 0, -1, -2], "transition_levels": [{"charges": "+2/0", "above_valence_band_eV": 3.78, "below_conduction_band_eV": 1.57}, {"charges": "0/-1", "above_valence_band_eV": 5.14, "below_conduction_band_eV": 0.21}, {"charges": "-1/-2", "above_valence_band_eV": 5.18, "below_conduction_band_eV": 0.17}]}}, "DD-RSH-CAM": {"method": {"name": "DD-RSH-CAM supercell at one k-point, with the atoms relaxed from where r²SCAN left them after a search in PBEsol, and corrected for its size, with r²SCAN's changes of energy in a larger supercell of 128 atoms", "program": "Our DFT code, after the semilocal runs in VASP 6.6.1, with our own scripts for the search, the relaxations and the size correction", "known_error": "As it's run here, against 9 measured levels of interstitials (all in Si or Ge), this method was 0.23 eV off on average, or 20% of the gap (54% at worst), and mostly too high, where guessing mid-gap is 26% off. Any that it didn't find in the gap (2) count as at its edge. That missed our pass mark, since it lacked over a fifth of the levels. It gave no value for 1 more. The tests of the method as it's run here weren't blind: the calculation, and our rules for which values count, were refined after results on those cases had been seen, though nothing was fitted to them."}, "values": {"host_band_gap_eV": 6.0, "stable_charges": [2, 0, -1, -2], "transition_levels": [{"charges": "+2/0", "above_valence_band_eV": 4.45, "below_conduction_band_eV": 1.56}, {"charges": "0/-1", "above_valence_band_eV": 5.71, "below_conduction_band_eV": 0.29}, {"charges": "-1/-2", "above_valence_band_eV": 5.81, "below_conduction_band_eV": 0.2}]}}}, "formation_energy_from_the_elements_in_mid_gap": {"about": "The guest comes from its element at 0 K, and any atom that it replaces returns to its own, so no compound limits their chemical potentials. The Fermi level is in the middle of HSE06's gap, and each method has its own lowest charge there. The elements have r²SCAN's structures and magnetic orders in each method, but for weak moments and moves worth under 0.05 eV, and any change that r²SCAN found in a larger supercell is added in each. Unless it's noted otherwise, the r²SCAN and rev-vdW-DF2 values are VASP's, shifted by our DFT code's difference from it on single points in r²SCAN. The HSE06 value comes from the same code and supercells as its levels, with no dispersion forces. The rev-vdW-DF2 value comes from single points in VASP on r²SCAN's structures and spins, at each charge within 0.5 eV of the lowest in r²SCAN. HSE06's and rev-vdW-DF2's formation energies haven't been checked against measurements.", "r²SCAN": {"program": "VASP, shifted towards our DFT code", "charge": 2, "energy_eV": 4.37}, "HSE06": {"program": "our DFT code", "charge": 2, "energy_eV": 4.37, "by_charge_with_fermi_level_at_valence_band_top_eV": {"+2": -0.97, "0": 6.58, "−1": 11.72, "−2": 16.89}}, "rev-vdW-DF2": {"program": "VASP, shifted towards our DFT code", "charge": 2, "energy_eV": 4.68}, "agreement": {"on_the_sign": "they agree", "spread_eV": 0.31, "spread_as_percent_of_the_mean_size": 7}}, "explaining_quantities": {"about": "These are for the first supercell, and the charges that came out stable, except those whose energy is only an estimate. Each functional relaxes from the last one's structure, and stops once it's predicted to gain under 8 meV more (16 in r²SCAN, after its first step), so distances may be a few hundredths of an Å off its own minimum, or still the last one's. One k-point can split bonds that should be equal, by as much as 6% for a soft centre in a narrow gap, and so a splitting of that size doesn't show a real distortion. A guest's move off its site may be false too. Orbitals are Kohn–Sham ones at the supercell's one k-point, which misses the band edges, and count from that functional's own valence-band top with no correction for the cell's charge, so they aren't transition levels. The nearest atoms needn't all be bonded.", "host_band_edges_on_r²SCAN's_structure_with_the_mean_potentials_aligned": {"r²SCAN": {"valence_band_top_eV": 0.0, "conduction_band_bottom_eV": 4.67}, "HSE06": {"valence_band_top_eV": -0.62, "conduction_band_bottom_eV": 4.72}}, "host_static_permittivity_in_r²SCAN_principal_values": [8.4, 8.5, 10.1], "r²SCAN": {"moments_and_shares": "within VASP's atomic spheres", "by_charge": {"+2": {"nearest_atoms_Å": {"N": [1.93, 2.18, 2.19, 2.29, 2.3], "Al": [2.37]}, "largest_move_of_a_host_atom_Å": 1.0, "the_cell's_moment_μB": 0, "highest_filled_orbital": {"eV": -0.1, "percent_on_the_guest": 2}, "lowest_empty_orbital": {"eV": 4.53, "percent_on_the_guest": 26}}, "0": {"nearest_atoms_Å": {"N": [1.89, 2.39], "Al": [2.27, 2.38]}, "the_cell's_moment_μB": 0, "highest_filled_orbital": {"eV": 2.52, "percent_on_the_guest": 33}, "lowest_empty_orbital": {"eV": 4.83, "percent_on_the_guest": 12}}, "-1": {"nearest_atoms_Å": {"N": [1.83], "Al": [2.13, 2.56, 2.56]}, "largest_move_of_a_host_atom_Å": 1.09, "the_cell's_moment_μB": 1, "moment_on_the_guest_μB": 0.11, "highest_filled_orbital": {"eV": 3.32, "percent_on_the_guest": 26}, "lowest_empty_orbital": {"eV": 4.29, "percent_on_the_guest": 23}}, "-2": {"nearest_atoms_Å": {"N": [1.87, 2.52], "Al": [2.12, 2.52]}, "largest_move_of_a_host_atom_Å": 1.13, "the_cell's_moment_μB": 0, "highest_filled_orbital": {"eV": 3.61, "percent_on_the_guest": 25}, "lowest_empty_orbital": {"eV": 4.6}}}}, "HSE06": {"moments_and_shares": "Hirshfeld's and Voronoi's, in our DFT code", "by_charge": {"+2": {"nearest_atoms_Å": {"N": [1.93, 2.18, 2.18, 2.29, 2.29], "Al": [2.38]}, "largest_move_of_a_host_atom_Å": 1.01, "the_cell's_moment_μB": 0, "highest_filled_orbital": {"eV": -0.13, "percent_on_the_guest": 2}, "lowest_empty_orbital": {"eV": 5.45, "percent_on_the_guest": 15}}, "0": {"nearest_atoms_Å": {"N": [1.88, 2.36], "Al": [2.29, 2.38]}, "the_cell's_moment_μB": 0, "highest_filled_orbital": {"eV": 2.78, "percent_on_the_guest": 28}, "lowest_empty_orbital": {"eV": 5.69, "percent_on_the_guest": 12}}, "-1": {"nearest_atoms_Å": {"N": [1.83], "Al": [2.14, 2.56, 2.57]}, "largest_move_of_a_host_atom_Å": 1.09, "the_cell's_moment_μB": 1, "moment_on_the_guest_μB": 0.22, "highest_filled_orbital": {"eV": 3.72, "percent_on_the_guest": 27}, "lowest_empty_orbital": {"eV": 5.06, "percent_on_the_guest": 24}}, "-2": {"nearest_atoms_Å": {"N": [1.86, 2.53], "Al": [2.14, 2.52]}, "largest_move_of_a_host_atom_Å": 1.13, "the_cell's_moment_μB": 0, "highest_filled_orbital": {"eV": 3.94, "percent_on_the_guest": 25}, "lowest_empty_orbital": {"eV": 5.38, "percent_on_the_guest": 16}}}}, "DD-RSH-CAM": {"moments_and_shares": "Hirshfeld's and Voronoi's, in our DFT code", "by_charge": {"+2": {"nearest_atoms_Å": {"N": [1.94, 2.18, 2.18, 2.28, 2.28], "Al": [2.4]}, "largest_move_of_a_host_atom_Å": 1.02, "the_cell's_moment_μB": 0, "highest_filled_orbital": {"eV": -0.14, "percent_on_the_guest": 2}, "lowest_empty_orbital": {"eV": 6.36, "percent_on_the_guest": 12}}, "0": {"nearest_atoms_Å": {"N": [1.89, 2.35], "Al": [2.3, 2.38]}, "largest_move_of_a_host_atom_Å": 0.95, "the_cell's_moment_μB": 0, "highest_filled_orbital": {"eV": 3.05, "percent_on_the_guest": 29}, "lowest_empty_orbital": {"eV": 6.59, "percent_on_the_guest": 12}}, "-1": {"nearest_atoms_Å": {"N": [1.83], "Al": [2.15, 2.55, 2.58]}, "largest_move_of_a_host_atom_Å": 1.1, "the_cell's_moment_μB": 1, "moment_on_the_guest_μB": 0.22, "highest_filled_orbital": {"eV": 3.99, "percent_on_the_guest": 27}, "lowest_empty_orbital": {"eV": 6.01, "percent_on_the_guest": 24}}, "-2": {"nearest_atoms_Å": {"N": [1.87, 2.52], "Al": [2.15, 2.54]}, "largest_move_of_a_host_atom_Å": 1.13, "the_cell's_moment_μB": 0, "highest_filled_orbital": {"eV": 4.25, "percent_on_the_guest": 26}, "lowest_empty_orbital": {"eV": 6.29, "percent_on_the_guest": 15}}}}}, "structure": {"host": {"relaxed_in": "r²SCAN", "relaxed_by": "our DFT code", "cell": {"a": 10.037, "b": 6.322, "c": 7.426, "beta": 132.42}, "sites": [["Sc", "2a", 0, 0, 0], ["Al", "2a", 0.0914, 0, 0.6677], ["Al", "2a", 0.5068, 0, 0.0055], ["Al", "2a", 0.5827, 0, 0.6645], ["Al", "4b", 0.2545, 0.253, 0.5017], ["Al", "4b", 0.3413, 0.2476, 0.1728], ["N", "2a", 0.2063, 0, 1.0004], ["N", "2a", 0.2828, 0, 0.6684], ["N", "2a", 0.7005, 0, 0.0034], ["N", "2a", 0.7621, 0, 0.6476], ["N", "4b", 0.0329, 0.2643, 0.1804], ["N", "4b", 0.4455, 0.2523, 0.5034]], "starting_structure": "an ordered model of a disordered alloy, made by putting other elements into a structure from the Materials Project or the Crystallography Open Database and relaxing it with the learned potential PET-OMat"}, "defect_in_r²SCAN": {"supercell_vectors_Å": [[-5.012, 6.322, 5.48], [5.012, 6.322, -5.48], [-5.026, 6.322, -5.484]], "the_16_nearest_atoms_from_the_guest_by_charge_Å": {"+2": [["N", 1.5, 0.0, -1.22], ["N", -1.61, -1.45, -0.25], ["N", -1.61, 1.45, -0.25], ["N", 0.95, -1.53, 1.42], ["N", 0.96, 1.54, 1.42], ["Al", -1.92, 0.0, -1.38], ["Al", -1.02, -1.63, 1.56], ["Al", -1.02, 1.63, 1.55], ["Al", 1.8, -1.69, -0.34], ["Al", 1.8, 1.7, -0.34], ["N", -1.57, 0.0, 2.28], ["Al", 1.65, 0.0, 2.41], ["Sc", -0.95, -3.12, -1.27], ["Sc", -0.95, 3.13, -1.27], ["Al", 1.6, 0.0, -3.12], ["N", 1.13, -3.14, -1.27]], "0": [["N", 1.57, 0.91, 0.53], ["Al", -2.06, 0.75, 0.59], ["Al", 1.63, 0.98, -1.44], ["N", 0.82, -0.65, -2.15], ["Al", 1.64, -0.77, 1.6], ["N", 1.0, -2.24, 0.58], ["Sc", -1.21, -2.14, 0.59], ["Al", -1.2, -0.68, -2.12], ["N", -1.93, 0.96, -1.4], ["N", -2.11, -0.74, 1.75], ["Al", 1.45, -2.27, -1.25], ["N", -1.83, -2.28, -1.36], ["Al", 1.54, 2.5, 1.53], ["N", -1.88, 2.33, 1.57], ["N", 0.79, 2.49, -2.18], ["N", 0.79, -0.68, 3.29]], "-1": [["N", 1.83, 0.0, -0.02], ["Al", -2.12, 0.0, 0.21], ["Al", 1.69, -1.64, 1.0], ["Al", 1.69, 1.64, 1.0], ["Al", 1.69, 0.0, -1.94], ["N", -1.84, 0.0, -1.88], ["N", -2.08, 1.6, 1.22], ["N", -2.08, -1.6, 1.22], ["Sc", -1.01, -2.9, 0.09], ["Sc", -1.01, 2.9, 0.09], ["N", 0.9, -1.57, -2.69], ["Al", -1.07, -1.55, -2.65], ["N", 0.9, 1.58, -2.69], ["Al", -1.07, 1.56, -2.65], ["N", 0.87, -1.56, 2.75], ["N", 0.87, 1.57, 2.75]], "-2": [["N", 1.87, -0.04, 0.01], ["Al", -2.07, -0.05, 0.48], ["Al", 1.66, 1.58, 1.04], ["N", -1.72, -0.04, -1.84], ["Al", 1.66, -1.64, 1.04], ["Al", 1.76, -0.03, -1.88], ["N", -2.07, 1.59, 1.37], ["Sc", -0.92, 2.8, 0.17], ["N", -2.09, -1.69, 1.38], ["Sc", -0.93, -2.87, 0.18], ["Al", -0.98, 1.52, -2.54], ["Al", -0.98, -1.6, -2.55], ["N", 0.98, 1.55, -2.63], ["N", 0.98, -1.62, -2.63], ["N", 0.93, 1.53, 2.85], ["N", 1.22, 3.16, 0.15]]}}}, "notes": {"on all the methods": ["Charges from +2 to −4 were calculated, in a supercell of 64 atoms whose images lie 9.8 Å apart. There, at one mean-value k-point, away from Γ, VASP relaxed 171 defect structures with PBEsol, and then, with r²SCAN, the best at each charge that the defect held. A relaxation stops, often at its first step in the second functional, once it is predicted to gain under 4 meV more in the first or 8 meV in the second (16 after its first step), and that gain is counted. One that runs out of steps may have up to 50 meV left. The size correction (after Kumagai and Oba) uses a static permittivity of 8.4 to 10.1 by axis. Of the structures in PBEsol, 72 began from random places, at charges of +2, +1, 0, −1, −2 and −3. Where PBEsol left other forms near the best there, the lowest few were relaxed in r²SCAN too. Last, nine in PBEsol began from the best structure of a nearby charge. That stage, with its finds carried to nearby charges, lowered the first supercell's own state by 0.44 eV at −2. Since the first supercell's size can decide between close structures, five more of them, at charges of 0 and −2, were relaxed in r²SCAN in a larger one too. No clearly lower state came of that.", "That near the conduction-band bottom, and at so high a charge, (−1/−2) may not lie in the gap at all, given the error of the correction for the cell's size.", "Only its likeliest places and some random ones were calculated, so a lower one may have been missed.", "A guest that takes a host atom's site, and leaves that atom between the others, can count as this defect too, but the search often misses such forms. The values aren't compared with those of the two as separate defects, which may cost less.", "At a charge of −1 and −2 the larger supercell changed the energy by far more than is usual, so the two cells may have relaxed to different structures, and the energies and levels there are less sure.", "Only the nearest neighbours are listed, so longer bonds may be left out.", "Every value leaves out spin–orbit coupling, which in r²SCAN hardly changes the host's gap.", "The host was relaxed with its symmetry kept. On a coarser k-mesh that both codes took, VASP's gap with the supercell's PAW files differs from our DFT code's in HSE06 by −0.011 eV (−0.2%), and in DD-RSH-CAM by −0.051 eV (−0.8%). The conduction-band bottom is set by our DFT code's gap, so depths below it from VASP's cells would change by as much against VASP's own.", "DD-RSH-CAM's share of exact exchange comes from the electronic permittivity in r²SCAN, and wasn't made self-consistent. Fitted to the screening in the random-phase approximation on r²SCAN's bands, its inverse range is 1.42 Å⁻¹.", "The search can still miss a lower structure. In 91 settled defects of a random sample, twelve further random starting structures at each charge that they held lowered the least energy at some Fermi level by over 0.1 eV in 11, in r²SCAN's first supercell. The median of those falls was 0.4 eV (17% of the gap), and the largest 1.9 eV. Counting unstable charges too, 27 of 424 states fell by over 0.1 eV. This record's values include no such further random structures.", "At a charge of −2, the stage with random starts replaced the search's earlier state, for a gain of under 0.5 eV. That earlier state may not have gone on to any larger supercell or hybrid, where it could be the lower. ", "To scale any error here, 0.1 eV is 1.9% of this crystal's gap in HSE06. The tests and other runs of ours that the methods' notes cite mostly used earlier builds of the programs."], "on r²SCAN": ["Aligned by the mean electrostatic potential, HSE06's valence-band top lies 0.62 eV below r²SCAN's, and its conduction-band bottom 0.05 eV above r²SCAN's, whose gap is 4.67 eV with the supercell's settings. Unless it is said below, a deep level stays put while those edges move, so its depth changes by that edge's shift.", "With r²SCAN, VASP also relaxed the states that are stable or nearly so in a larger supercell, of 128 atoms whose images lie 11.9 Å apart, and corrected them likewise. That changed their energies by −0.03 eV at +2, +0.12 eV at +1, +0.25 eV at 0, +0.54 eV at −1 and +0.64 eV at −2. The results include those changes, while the structures and the relaxation that follows a capture are the first cell's. Any other charge takes the change of the nearest one that was repeated. Counting from the valence-band top, the first cell alone gave (+2/0) at 3.61 eV; (0/−1) at 4.90 eV; (−1/−2) at 5.15 eV. A still larger cell might move (+2/0), (0/−1) and (−1/−2) by up to as much again, either way.", "The level (+2/0) takes more than one electron at once (negative U), and there the charge +1 lies 0.16 eV higher.", "At a charge of +2, it has 5 N at 1.93 to 2.30 Å, and one Al atom has moved 1.0 Å away from it. At a charge of 0, it has 1 N at 1.89 Å and 1 Al at 2.27 Å, and one Al atom has moved 0.9 Å away from it. At a charge of −1, with one unpaired electron and 55% of the atoms' spin on one Zn and two Sc, it has 1 N at 1.83 Å and 1 Al at 2.13 Å, and one Al atom has moved 1.1 Å away from it. At a charge of −2, it has 1 N at 1.87 Å and 1 Al at 2.12 Å, and one Al atom has moved 1.1 Å away from it.", "At a charge of −4 it or the atoms near it can rearrange, but the best such structure that was found misses being stable by 0.79 eV where it comes nearest: it has 1 N at 1.91 Å and 2 Al at 2.14 to 2.21 Å, and one N atom has moved 1.7 Å away from it.", "At a charge of 0 the defect can capture a hole from the valence-band top, which frees 3.58 eV. The atoms then move, by 2.0 amu^½ Å in mass-weighted distance, and give 0.89 eV to phonons, so the emission peaks at 2.69 eV. Of that relaxation, 0.24 eV is the correction for the cell's size, mostly for the ions' polarisation beyond it. The motion and its forces are only those within the cell. By the forces that set off that motion, the phonons' mean energy is 69 meV, and so the Huang–Rhys factor is 13. That makes the band 0.58 eV wide at half its height in the cold, and 0.63 eV at 300 K. The two states' parabolas cross 2.0 eV up, which is the classical barrier to capture without light. Any error in HSE06's gap passes into these energies. This capture is at the level (+1/0), 3.58 eV above the valence-band top and 1.77 eV below the conduction-band bottom. That isn't among the levels above, since the state at a charge of +1 misses being stable by 0.16 eV where it comes nearest. In that state, with one unpaired electron and 35% of the atoms' spin on one Zn, it has 2 N at 1.89 to 2.28 Å, and one Al atom has moved 1.0 Å away from it. Stiff modes rule the phonons' mean energy, so the Huang–Rhys factor is a lower bound. The hole is taken from its band's edge, though by this method it first traps itself in this crystal, by 0.40 eV, which would lower the zero-phonon line by as much. In our tests of an earlier version of this method in GaN, emission peaks were 0.15 to 0.9 eV too low, or 4 to 26% of its gap.", "With the Fermi level less than 0.49 eV above the valence-band top its energy is below zero, so it would form until it had pushed the Fermi level back.", "The size correction reaches 2.5 eV in the first supercell, so the energy at a charge of −4 is less sure. The charge −1 is stable by only 0.03 eV, which is within this method's error, so it may not be stable at all. HSE06 often makes so wide a gap too narrow, by a few tenths of an eV or, in the widest, by over 2 eV, so levels may lie further from one edge or both than is given, and one just inside the true gap may be missed. The edges' error also passes into the formation energies of charged states, and of those with a shallow or localised carrier.", "The chemical potentials rest on energies at 0 K in r²SCAN, by our DFT code, of the elements, the host and any competing phases, each relaxed within its symmetry and searched for lower magnetic states in small cells. Those phases were picked from lists of known and predicted crystals by earlier calculations and learned potentials' estimates, so one may have been missed. Unmeasured cells that seem to be only the host with a little of the guest weren't counted."], "on HSE06": ["Our DFT code then relaxed the perfect cell and eight of the defect's structures in HSE06, on the same lattice. The perfect cell's atoms moved by up to 0.01 Å, which gained 0.01 eV, and the defect's structures were given the same moves beforehand. The valence-band top and the gap of 5.35 eV are HSE06's by our DFT code for the crystal's own cell, whose atoms were relaxed likewise, but on a k-mesh and with its symmetry kept. That hardly changed the gap.", "At each structure's end our DFT code searched for a lower electronic state, with the net spin free. The atoms were held in that search, so it can miss a state that is lower only once they have moved. For the states that count it found none more than 0.03 eV lower.", "With r²SCAN, VASP also relaxed the states that are stable or nearly so in a larger supercell, of 128 atoms whose images lie 11.9 Å apart, and corrected them likewise. That changed their energies by −0.03 eV at +2, +0.12 eV at +1, +0.25 eV at 0, +0.54 eV at −1 and +0.64 eV at −2. HSE06 wasn't run in that cell, and its energies at those charges are given the same changes. A still larger cell might move a level by up to as much again, either way. Any other charge takes the change of the nearest one that was repeated.", "As the Fermi level rises through the gap, the defect's charge goes from +2 to 0, then −1, then −2. (+2/0) lies 3.78 eV above the valence-band top and 1.57 eV below the conduction-band bottom. It takes more than one electron at once (negative U), and there the charge +1 lies 0.23 eV higher. (0/−1) lies 5.14 eV above the valence-band top and 0.21 eV below the conduction-band bottom. (−1/−2) lies 5.18 eV above the valence-band top and 0.17 eV below the conduction-band bottom.", "Counting from the valence-band top, the study from r²SCAN's energies, in the same gap, has (+2/0) at 3.74 eV; (0/−1) at 5.19 eV; (−1/−2) at 5.26 eV.", "At a charge of +2, it has 5 N at 1.93 to 2.29 Å, and one Al atom has moved 1.0 Å away from it. At a charge of 0, it has 1 N at 1.88 Å and 1 Al at 2.29 Å, and one Al atom has moved 0.9 Å away from it. At a charge of −1, with one unpaired electron and 47% of the atoms' spin on one Zn and two Sc, it has 1 N at 1.83 Å and 1 Al at 2.14 Å, and one Al atom has moved 1.1 Å away from it. At a charge of −2, it has 1 N at 1.86 Å and 1 Al at 2.14 Å, and one Al atom has moved 1.1 Å away from it.", "At a charge of −4 it can rearrange, but the best such structure that was found misses being stable by 0.67 eV where it comes nearest: it has 1 N at 1.91 Å and 2 Al at 2.17 to 2.23 Å, and one N atom has moved 1.7 Å away from it.", "The defect's own relaxation in HSE06 gained 0.01 eV at +2, 0.02 eV at +1, 0.01 eV at 0, 0.01 eV at −1, 0.02 eV at −2, 0.02 eV at −3 and 0.02 eV at −4.", "The following capture's numbers are only for information, and aren't settled, since one of its two states isn't counted as stable. At a charge of 0 the defect can capture a hole from the valence-band top, which frees 3.55 eV. The atoms then move, by 2.1 amu^½ Å in mass-weighted distance, and give 0.94 eV to phonons, so the emission peaks at 2.61 eV. Of that relaxation, 0.25 eV is the correction for the cell's size, mostly for the ions' polarisation beyond it. The motion and its forces are only those within the cell. By the forces that set off that motion, the phonons' mean energy is 69 meV, and so the Huang–Rhys factor is 14. That makes the band 0.60 eV wide at half its height in the cold, and 0.64 eV at 300 K. The two states' parabolas cross 1.8 eV up, which is the classical barrier to capture without light. Any error in HSE06's gap passes into these energies. This capture is at the level (+1/0), 3.55 eV above the valence-band top and 1.80 eV below the conduction-band bottom. That isn't among the levels above, since the state at a charge of +1 misses being stable by 0.23 eV where it comes nearest. In that state, with one unpaired electron and 41% of the atoms' spin on one Zn and one Sc, it has 2 N at 1.89 to 2.25 Å, and one Al atom has moved 1.0 Å away from it.", "The charge −1 is stable by only 0.02 eV, which is within this method's error, so it may not be stable at all. HSE06 often makes so wide a gap too narrow, by a few tenths of an eV or, in the widest, by over 2 eV, so levels may lie further from one edge or both than is given, and one just inside the true gap may be missed."], "on DD-RSH-CAM": ["Our DFT code then relaxed the perfect cell and eight of the defect's structures in DD-RSH-CAM, on the same lattice. The perfect cell's atoms moved by up to 0.01 Å, which gained 0.01 eV, and the defect's structures were given the same moves beforehand. The valence-band top and the gap of 6.00 eV are DD-RSH-CAM's by our DFT code for the crystal's own cell, whose atoms were relaxed likewise, but on a k-mesh and with its symmetry kept. That hardly changed the gap. DD-RSH-CAM's share of exact exchange falls from 100% at short range to 22% at long range, which is the inverse of the crystal's electronic permittivity, and is half way between at 0.3 Å.", "At each structure's end our DFT code searched for a lower electronic state, with the net spin free. The atoms were held in that search, so it can miss a state that is lower only once they have moved. For the states that count it found none more than 0.03 eV lower.", "With r²SCAN, VASP also relaxed the states that are stable or nearly so in a larger supercell, of 128 atoms whose images lie 11.9 Å apart, and corrected them likewise. That changed their energies by −0.03 eV at +2, +0.12 eV at +1, +0.25 eV at 0, +0.54 eV at −1 and +0.64 eV at −2. DD-RSH-CAM wasn't run in that cell, and its energies at those charges are given the same changes. A still larger cell might move a level by up to as much again, either way. Any other charge takes the change of the nearest one that was repeated.", "As the Fermi level rises through the gap, the defect's charge goes from +2 to 0, then −1, then −2. (+2/0) lies 4.45 eV above the valence-band top and 1.56 eV below the conduction-band bottom. It takes more than one electron at once (negative U), and there the charge +1 lies 0.24 eV higher. (0/−1) lies 5.71 eV above the valence-band top and 0.29 eV below the conduction-band bottom. (−1/−2) lies 5.81 eV above the valence-band top and 0.20 eV below the conduction-band bottom.", "Counting from the valence-band top, the study from r²SCAN's energies, in HSE06's gap of 5.3 eV, has (+2/0) at 3.74 eV; (0/−1) at 5.19 eV; (−1/−2) at 5.26 eV. That puts (+2/0) 1.60 eV, (0/−1) 0.15 eV and (−1/−2) 0.09 eV below HSE06's conduction-band bottom.", "At a charge of +2, it has 5 N at 1.94 to 2.28 Å, and one Al atom has moved 1.0 Å away from it. At a charge of 0, it has 1 N at 1.89 Å and 1 Al at 2.30 Å, and one Al atom has moved 0.9 Å away from it. At a charge of −1, with one unpaired electron and 47% of the atoms' spin on one Zn and two Sc, it has 1 N at 1.83 Å and 1 Al at 2.15 Å, and one Al atom has moved 1.1 Å away from it. At a charge of −2, it has 1 N at 1.87 Å and 1 Al at 2.15 Å, and one Al atom has moved 1.1 Å away from it.", "At a charge of −4 it can rearrange, but the best such structure that was found misses being stable by 0.65 eV where it comes nearest: it has 1 N at 1.91 Å and 2 Al at 2.18 to 2.24 Å, and one N atom has moved 1.7 Å away from it.", "The defect's own relaxation in DD-RSH-CAM gained 0.02 eV at +2, 0.03 eV at +1, 0.03 eV at 0, 0.03 eV at −1, 0.03 eV at −2, 0.03 eV at −3 and 0.04 eV at −4.", "The following capture's numbers are only for information, and aren't settled, since one of its two states isn't counted as stable. At a charge of 0 the defect can capture a hole from the valence-band top, which frees 4.21 eV. The atoms then move, by 2.1 amu^½ Å in mass-weighted distance, and give 0.98 eV to phonons, so the emission peaks at 3.23 eV. Of that relaxation, 0.26 eV is the correction for the cell's size, mostly for the ions' polarisation beyond it. The motion and its forces are only those within the cell. By the forces that set off that motion, the phonons' mean energy is 70 meV, and so the Huang–Rhys factor is 14. That makes the band 0.62 eV wide at half its height in the cold, and 0.66 eV at 300 K. The two states' parabolas cross 2.7 eV up, which is the classical barrier to capture without light. Any error in DD-RSH-CAM's gap passes into these energies. This capture is at the level (+1/0), 4.21 eV above the valence-band top and 1.80 eV below the conduction-band bottom. That isn't among the levels above, since the state at a charge of +1 misses being stable by 0.24 eV where it comes nearest. In that state, with one unpaired electron and 40% of the atoms' spin on one Zn and one Sc, it has 2 N at 1.90 to 2.24 Å, and one Al atom has moved 1.0 Å away from it.", "The charge −1 is stable by only 0.05 eV, which is within this method's error, so it may not be stable at all."]}, "run_times": ["HSE06 single point, with a search for lower states, in our DFT code, 2 runs (64 to 65 atoms): 113 to 187 s each on 8 vCPUs (AMD EPYC).", "HSE06 relaxation, with a search for lower states, in our DFT code, 9 runs (64 to 65 atoms): 65 to 1,118 s each on 8 vCPUs (AMD EPYC, Intel Xeon).", "HSE06 band edges of the host in our DFT code (16 atoms): 15 s on 16 vCPUs (AMD EPYC).", "HSE06 relaxation of the host's own cell in our DFT code (16 atoms): 73 s on 8 vCPUs (Intel Xeon).", "HSE06 band edges of the host in our DFT code (16 atoms): 43 s on 8 vCPUs (AMD EPYC).", "DD-RSH-CAM single point, with a search for lower states, in our DFT code, 2 runs (64 to 65 atoms): 198 to 419 s each on 8 vCPUs (AMD EPYC, Intel Xeon).", "DD-RSH-CAM relaxation, with a search for lower states, in our DFT code, 9 runs (64 to 65 atoms): 95 to 2,869 s each on 8 vCPUs (AMD EPYC, Intel Xeon).", "DD-RSH-CAM band edges of the host in our DFT code (16 atoms): 23 s on 16 vCPUs (AMD EPYC).", "DD-RSH-CAM relaxation of the host's own cell in our DFT code (16 atoms): 127 s on 8 vCPUs (Intel Xeon).", "DD-RSH-CAM band edges of the host in our DFT code (16 atoms): 192 s on 8 vCPUs (Intel Xeon).", "HSE06 single point of a reference in our DFT code (2 atoms): 49 s on 8 vCPUs (AMD EPYC).", "r²SCAN single point, with a search for lower states, in our DFT code, 5 runs (64 to 65 atoms): 20 to 140 s each on 8 vCPUs (AMD EPYC, Intel Xeon).", "r²SCAN single point of a reference in our DFT code (2 atoms): 8 s on 8 vCPUs (AMD EPYC).", "G₀W₀ of the host in our DFT code (16 atoms): 19 s on 16 vCPUs (AMD EPYC).", "G₀W₀ of a doped supercell in our DFT code, 3 runs (65 atoms): 29 to 92 s each on 16 vCPUs (AMD EPYC)."]}